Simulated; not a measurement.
{"formula": "Na3PaF8", "space_group": "I4/mmm", "property": "band gap", "method": {"name": "HSE06, without phonons or spin–orbit coupling, but for the values that name the coupling", "program": "dft", "known_error": "In our three tests on gaps that end in an empty f level, HSE06 without spin–orbit coupling lay 0 to 1.1 eV above the measured optical gap."}, "notes": ["The change that spin–orbit coupling makes to the gap is from HSE06 made self-consistent with it.", "Coordinates of k are in the reciprocal axes of the conventional cell.", "The remaining notes are on the crystal's structure and ground state.", "Few compounds of Pa have been made, so a missing competing phase is likelier than usual."], "structure": {"cell": {"a": 5.423, "c": 10.817}, "sites": [["Na", "2a", 0, 0, 0], ["Na", "4d", 0, 0.5, 0.25], ["Pa", "2b", 0, 0, 0.5], ["F", "16m", 0.2351, 0.2351, 0.3822]], "relaxed_in": "r²SCAN", "starting_structure": "a measured one from the Crystallography Open Database"}, "values": {"band_gap_eV": 6.63, "gap_type": "indirect", "valence_top_at": "zone-boundary point k = (0, 0, 1)", "conduction_bottom_at": "Γ", "least_direct_gap_eV": 6.66, "least_direct_gap_at": "zone-boundary point k = (0, 0, 1)", "band_gap_with_spin_orbit_eV": 6.47, "gap_type_with_spin_orbit": "indirect, but nearly direct", "least_direct_gap_with_spin_orbit_eV": 6.49}, "ground_state": {"method": "r²SCAN", "program": "dft", "energy_above_hull_meV_per_atom": 0, "band_gap_eV": 4.94, "band_gap_with_spin_orbit_eV": 4.73, "magnetic_order": "none"}, "run_times": {"this_property": ["HSE06 single point with band energies, 2 runs (12 atoms): 16 s (3×3×3 k-mesh, bands at 2 k-points) and 22 s (32 k-points, bands at 3 k-points) on 16 vCPUs (AMD EPYC).", "HSE06+SOC single point with band energies (12 atoms, 3×3×3 k-mesh, bands at 2 k-points): 69 s on 16 vCPUs (AMD EPYC).", "Together these used 29 vCPU-minutes."]}}